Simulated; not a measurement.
{"formula": "LaPd2GaSi", "space_group": "P4/nmm", "property": "optical response and colour of a metal", "method": {"name": "r²SCAN", "program": "dft", "known_error": "In our tests on 21 metals, its reflectance near 633 nm missed the measured one by 4 percentage points in the median, but by 19 to 28 in copper, TiN and AuAl₂, and in an earlier test by 38 in VN."}, "notes": ["The spectrum is that of independent particles, without local fields or spin–orbit coupling. The free electrons' damping isn't calculated, but taken as 0.1 eV. The transitions between bands are smeared by 0.1 eV, and their lifetimes, which would smooth peaks and dips, are left out.", "A reflectance is a flat surface's at normal incidence, and the colour is that of its mirror reflection in daylight. They and ε are means over polarisations. The film is free-standing and has that mean ε, and the sunlight is AM1.5G. The sphere is far smaller than the wavelength, and a value for a range is a mean over photon energy.", "r²SCAN misplaces the f levels of La, so the transitions from or to them are unreliable.", "The lowest plasmon is taken as the first energy at which ε₁ rises through zero with an ε₂ under 2, or under 5 if that zero is sharp. The strongest peak of energy loss can lie far higher. Over 8 eV ε₁ often grazes zero, so the plasmon can be many eV wide, and another zero could have counted. Its energy hasn't been tested against measurement."], "structure": {"origin_choice": 2, "cell": {"a": 4.314, "c": 10.168}, "sites": [["La", "2c", 0.25, 0.25, 0.2485], ["Pd", "2a", 0.75, 0.25, 0], ["Pd", "2c", 0.25, 0.25, 0.639], ["Ga", "2b", 0.75, 0.25, 0.5], ["Si", "2c", 0.25, 0.25, 0.8767]], "relaxed_in": "r²SCAN", "starting_structure": "a calculated one, made by putting other elements into a structure from the Materials Project or the Crystallography Open Database and relaxing it with the learned potential PET-OMat"}, "values": {"unscreened_plasma_energy_of_free_electrons_eV": 4.76, "least_unscreened_plasma_energy_over_polarisations_eV": 3.77, "polarisation_of_plasmon_and_onset": "across c", "lowest_plasmon_eV": 13.77, "interband_onset_eV": null, "reflectance_percent": {"450 nm": 45, "550 nm": 54, "633 nm": 56, "650 nm": 56}, "permittivity_at_633_nm": {"ε1": -4.1, "ε2": 12}, "interband_ε2": {"0.5 eV": 92, "0.75 eV": 44, "1 eV": 24, "1.25 eV": 18, "1.5 eV": 15, "2 eV": 12, "3 eV": 6.2, "5 eV": 7.4}, "plasmonic_quality_−ε1/ε2_at_633_nm": 0.34, "colour_CIELAB": {"L*": 78, "a*": 0, "b*": 10, "C*": 10}, "sunlight_absorbed_by_an_opaque_piece_percent": 37, "daylight_through_a_10_nm_film_percent": 37, "width_of_hyperbolic_range_eV": 0.0, "absorption_of_a_small_sphere_in_water_um2_per_um3": {"400 to 700 nm": 28, "700 to 1350 nm": 6.0}, "mean_interband_ε2_from_800_to_2500_nm": 33}, "ground_state": {"method": "r²SCAN", "program": "dft", "energy_above_hull_meV_per_atom": 0, "magnetic_order": "none"}, "notes_on_the_results": {"notes": ["The free electrons' plasma energy is 4.76 eV (5.2 across c and 3.8 along c). The plasmon is given for light polarised across c, where the crystal conducts best. That polarisation's ε₁ first rises through zero at 3.18 eV, but with an ε₂ of 5.4 that is too damped to count as a plasmon. The lowest zero that is sharp, or has little loss, is the plasmon at 13.77 eV.", "Up to 8 eV, the mean ε₂ of the transitions between bands has a local peak of 9.0 at 4.2 eV. For light polarised across c, the ε₂ of the transitions between bands is already over 1 at 0.3 eV, the lowest energy that is looked at, so no onset is given. A clear window, in which it stays under 1 just above the plasmon, is looked for only where the plasmon lies under 5 eV.", "At 633 nm, by axis, ε is −2.7 + 15i across c and −6.9 + 7.4i along c. Depending on the polarisation, it reflects 53% across c and 63% along c, a contrast of 10 points.", "Between 0.5 and 5 eV, a small sphere of it in water absorbs with its most prominent peak at 3.04 eV, where its cross-section for each volume is 43 μm² per μm³ and ε is −1.5 + 5.8i for the polarisation that absorbs most. By 5 eV that cross-section has risen further, to 57. The sphere's plasmon needs ε₁ near −3.5 and a small ε₂.", "From 5.38 eV to 6.39 eV, ε₁ is negative for one polarisation and positive for another, and that is the widest of several such stretches. But to count as hyperbolic it has to be larger in size than ε₂ in both, and no such range is 0.05 eV wide. Within that stretch it comes nearest at 5.88 eV, where ε is 1.3 + 6.0i across c and −2.5 + 7.2i along c."]}, "run_times": {"this_property": ["r²SCAN single point with independent-particle optics (10 atoms, 294 k-points, 147-point k-mesh for the optics, 168 bands, k·p interpolation between the k-points): 87 s on 4 vCPUs (AMD EPYC)."]}}